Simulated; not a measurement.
{"formula": "CrRh3", "space_group": "Pm-3m", "property": "phonon spectrum", "method": {"name": "harmonic phonons by finite displacements in r²SCAN", "program": "The DFT code for the forces and phonopy 4.13 for the interpolation, with our own scripts for the force constants and sums", "known_error": "In our tests on crystals that r²SCAN makes magnetic metals, the highest optical frequency at Γ, without any longitudinal shift, was typically 4% from the measured one and at worst 19% (12 crystals), but it gave a stable ferromagnet (hcp Co) a large imaginary mode in two programs."}, "notes": ["The force constants are from frozen waves at 4 distinct wavevectors, on a superlattice that is at least 7 Å across.", "The electrons are smeared by 0.15 eV, which weakens any anomaly that comes from the Fermi surface.", "On a superlattice under 10 Å across the displacements may be off by 5% or more, since it has few of the long waves on which they rest.", "The sums over the modes are given whether or not the crystal survives to each temperature, and leave out anharmonicity, thermal expansion, the electrons' part and the spins' part.", "The k-points can move a metal's low modes far: in our tests a denser mesh raised one by half in one metal, and made a large imaginary one real in another.", "An instability that the Fermi surface causes between the calculated wavevectors could be missed, as could a weak one to a uniform strain.", "The Debye temperature is that of a Debye spectrum with the same mean frequency, and can lie far from the usual one, which rests on the sound waves.", "The dispersion's lines are in the reciprocal axes of the conventional cell, and run from Γ up to the wave that doubles the primitive cell. A point with * is interpolated, which is least sure for the lowest branches, and can make a real mode imaginary. On a superlattice under 10 Å across, a low mode with * can be off by half or more, as one was in our test of HfVGe.", "The remaining notes are on the crystal's structure and ground state.", "r²SCAN can give a metal moments that are too large, or that the real one lacks, and can choose the wrong order."], "structure": {"cell": {"a": 3.784}, "sites": [["Cr", "1a", 0, 0, 0], ["Rh", "3c", 0, 0.5, 0.5]], "relaxed_in": "r²SCAN", "starting_structure": "a calculated one from the Materials Project"}, "values": {"has_imaginary_modes": false, "highest_frequency_cm-1": 275, "optical_frequencies_at_gamma_cm-1": [171, 171, 171, 194, 194, 194, 233, 233, 233], "frequencies_at_zone_boundary_cm-1": {"M": [116, 152, 152, 157, 158, 158, 185, 197, 217, 227, 227, 244], "R": [117, 117, 117, 144, 144, 151, 151, 151, 225, 225, 225, 275], "X": [120, 120, 150, 150, 174, 183, 206, 206, 208, 215, 215, 245]}, "dispersion_cm-1": {"(ζ, 0, 0)": {"ζ = 0": [0, 0, 0, 171, 171, 171, 194, 194, 194, 233, 233, 233], "ζ = 1/8*": [40, 40, 65, 170, 170, 173, 195, 195, 198, 231, 231, 234], "ζ = 1/4*": [76, 76, 120, 165, 165, 177, 198, 198, 206, 226, 226, 237], "ζ = 3/8*": [106, 106, 157, 157, 159, 181, 203, 203, 209, 219, 219, 242], "ζ = 1/2": [120, 120, 150, 150, 174, 183, 206, 206, 208, 215, 215, 245]}, "(ζ, ζ, 0)": {"ζ = 0": [0, 0, 0, 171, 171, 171, 194, 194, 194, 233, 233, 233], "ζ = 1/8*": [56, 59, 86, 168, 169, 173, 196, 197, 200, 229, 230, 234], "ζ = 1/4*": [102, 104, 146, 158, 164, 176, 189, 201, 214, 219, 230, 237], "ζ = 3/8*": [120, 140, 147, 156, 160, 171, 191, 197, 214, 224, 229, 241], "ζ = 1/2": [116, 152, 152, 157, 158, 158, 185, 197, 217, 227, 227, 244]}, "(ζ, ζ, ζ)": {"ζ = 0": [0, 0, 0, 171, 171, 171, 194, 194, 194, 233, 233, 233], "ζ = 1/8*": [69, 69, 102, 165, 172, 172, 198, 198, 201, 228, 228, 235], "ζ = 1/4*": [111, 111, 147, 167, 168, 168, 186, 186, 207, 227, 227, 247], "ζ = 3/8*": [121, 121, 127, 156, 156, 159, 159, 165, 220, 226, 226, 266], "ζ = 1/2": [117, 117, 117, 144, 144, 151, 151, 151, 225, 225, 225, 275]}}, "density_of_states": {"bin_width_cm-1": 20, "percent_of_modes": [0, 0, 0, 1, 2, 6, 10, 15, 19, 11, 12, 18, 5, 1]}, "mean_frequency_cm-1": 179, "mean_frequency_by_element_cm-1": {"Cr": 205, "Rh": 170}, "debye_temperature_of_the_mean_frequency_K": 343, "widest_gap_cm-1": 0, "zero_point_energy_meV_per_atom": 33.3, "vibrational_free_energy_meV_per_atom": {"50 K": 33, "100 K": 31, "200 K": 15, "298 K": -11, "600 K": -135, "1000 K": -359}, "vibrational_entropy_J_per_K_mol_atoms": {"50 K": 1.5, "100 K": 8.3, "200 K": 21.2, "298 K": 30.3, "600 K": 47.1, "1000 K": 59.7}, "isochoric_heat_capacity_J_per_K_mol_atoms": {"50 K": 4.8, "100 K": 14.8, "200 K": 21.7, "298 K": 23.4, "600 K": 24.5, "1000 K": 24.8}, "isochoric_specific_heat_at_298_K_J_per_g_K": 0.259, "mean_on_site_force_constant_N_per_m": {"Cr": 131, "Rh": 187}, "rms_displacement_along_one_axis_at_298_K_Å": {"Cr": 0.064, "Rh": 0.057}, "rms_displacement_along_one_axis_at_0_K_Å": {"Cr": 0.041, "Rh": 0.032}}, "ground_state": {"method": "r²SCAN", "program": "dft", "energy_above_hull_meV_per_atom": 0, "magnetic_order": "antiferromagnetic"}, "notes_on_the_results": {"notes": ["The zone's boundary is listed only where a wave doubles the cell. The softest mode there has 100% of its kinetic energy on Rh. Rh moves furthest.", "The spectrum has no gap wider than 6 cm⁻¹.", "The forces are those of its calculated antiferromagnetic order at 0 K.", "The remaining notes are on the crystal's structure and ground state.", "An estimate puts this formula's other structure higher. It rests on a stored DFT result in the DFT code's r²SCAN."]}, "run_times": {"this_property": ["r²SCAN single point (8 atoms, 12×12×12 k-mesh, spin-polarised): 14 s on 4 vCPUs (AMD EPYC).", "r²SCAN single point, 6 runs (spin-polarised): from 71 s to 5.8 min (both of those: 8 atoms, 12×12×12 k-mesh) on 16 vCPUs, summing to 21 min.", "phonopy, phonon spectrum and thermal properties from given force constants (4 atoms): 2 s on 4 vCPUs (AMD EPYC).", "phonopy, phonon density of states from given force constants (4 atoms): 2 s on 4 vCPUs (AMD EPYC).", "phonopy, phonon dispersion from given force constants (4 atoms): 2 s on 4 vCPUs (AMD EPYC).", "Together these used 5.6 vCPU-hours."]}}